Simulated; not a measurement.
{"formula": "TlPO4", "space_group": "Cmcm", "property": "vacancy", "of": {"defect": "Tl vacancy", "charge": 0}, "method": {"name": "r²SCAN supercell, relaxed in a fixed cell", "program": "dft", "known_error": "In 25 pure metals the vacancy's energy was 0.3 eV from the measured one on average and up to 1.1 eV off, and five vacancies other than O's in compounds with a gap were 0.2 to 1.1 eV too low; no alloy or metallic compound was checked, and of magnetic compounds only two oxides, whose O vacancies were 0.3 and 0.9 eV too high."}, "notes": ["It is in a supercell of 96 atoms that repeats every 10.9 Å.", "In the compound the chemical potential of Tl is at most its element's, and wherever it is lower, the vacancy costs less by as much.", "Only the neutral defect was calculated, though in a crystal with a gap a charged one may cost less.", "The values leave out spin–orbit coupling.", "The remaining notes are on the crystal's structure and ground state.", "The gap in r²SCAN is typically 20 to 30% too narrow, by our tests."], "caution": "Some of these results are doubtful; see the notes after them.", "values": {"formation_energy_with_its_atom_put_in_its_element_eV": 7.15, "the_same_with_no_atom_moved_eV": 7.96, "element_as": "hcp Tl (space group P6_3/mmc)", "change_of_net_moment_muB": 2.8}, "structure": {"cell": {"a": 5.441, "b": 8.097, "c": 7.151}, "sites": [["Tl", "4a", 0, 0, 0], ["P", "4c", 0, 0.3546, 0.25], ["O", "8f", 0, 0.2577, 0.0673], ["O", "8g", 0.2335, 0.467, 0.25]], "relaxed_in": "r²SCAN", "starting_structure": "a measured one from the Crystallography Open Database"}, "ground_state": {"method": "r²SCAN", "program": "dft", "energy_above_hull_meV_per_atom": 0, "magnetic_order": "none"}, "notes_on_the_results": {"notes": ["Relaxing moves the nearest atoms: 6 O by between 0.03 Å inwards and 0.18 Å outwards.", "The crystal's gap in r²SCAN is 1.43 eV, and the vacancy leaves 2.0 empty states in it, about 0.7 eV above the valence band, and 1.0 holes in the valence band or near it. Electrons or holes crowd the band of so small a cell, and an estimate of that, 0.06 eV, has been taken off the energy.", "Many real oxides, nitrides and halides trap a hole on one or two anions beside a cation's vacancy, and a functional without exact exchange tends to spread it. So such a vacancy's empty levels may lie much deeper in the gap, and nothing here shows that it is a shallow acceptor.", "A learned potential (PET-OMat) gave DFT its first guess. It also pushed the atoms around this vacancy to look for other minima, and the lowest that it reached in that way led DFT to a higher form. Also relaxed: the same site from a pushed guess, 0.22 eV higher (its largest move is O's 1.62 Å and its shortest new contact is O–O at 1.48 Å).", "A lower form may have been missed, in which two of the vacancy's anions bond and take up two of its holes. In our tests on cations' vacancies that were left with the spin of two holes or more, starting DFT from such bonds found one in about a fifth, from 0.1 to 0.6 eV lower."]}, "run_times": {"this_property": ["The learned potential PET-OMat, relaxations of a supercell with a vacancy (95 atoms, 1 defect position): 3.6 min on 16 vCPUs (AMD EPYC).", "r²SCAN relaxation in a fixed cell, 5 runs (8 k-points): from 24 s (96 atoms, 7 steps) to 4.2 min (95 atoms, spin-polarised, 10 steps) on 16 vCPUs (Intel Xeon), summing to 7.7 min.", "r²SCAN single point, 9 runs (95 atoms, spin-polarised): from 26 s to 75 s (both of those: 8 k-points) on 16 vCPUs (Intel Xeon), summing to 7.2 min.", "r²SCAN single point, 2 runs (12 atoms): 5 s (64 k-points) and 7 s (128 k-points) on 4 vCPUs (Intel Xeon).", "Together these used 5.0 vCPU-hours.", "Its runs, timed or not, include those on the perfect crystal, but not any shared ones behind its element's energy."]}}